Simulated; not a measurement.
{"formula": "Ba2CrNbS6", "space_group": "C2/m", "property": "barrier to an ion's migration", "of": {"ion": "Ba", "charge": 2, "mechanism": "interstitial", "path": "the easiest"}, "method": {"name": "r²SCAN in a supercell, on paths from nudged elastic bands in the learned potential PET-OMat", "program": "The DFT code, with UPET 0.3.1 and ASE 3.30 for the paths", "known_error": "For insulators' own interstitials we have compared only four barriers with measurements, and plain r²SCAN was 0.2 to 0.4 eV too low for F in three fluorites, and 0.06 for Ag in AgBr; the highest of those barriers is about 1.0 eV; none of those tests was on a magnet."}, "notes": ["The barrier is the least energy, above the lowest form of one isolated interstitial, at which the hops that were found join into an endless path. The energy to make the interstitial, its binding to other defects, and zero-point motion are left out.", "The supercell has 120 atoms and repeats every 11.8 Å, with the crystal's lattice held. The interstitial is made by adding Ba²⁺, against a uniform background charge, so no polaron goes with it.", "The potential's own figures and the hops' lengths come from structures that the learned potential PET-OMat relaxed and DFT didn't. The potential was trained on PBE, and has no notion of charge.", "PET-OMat takes no spins as input, and learned mostly from parallel ones.", "The search follows a limited number of forms and hops, and can miss a lower path.", "Fixed settings of the search for hops, unless a run says otherwise: BFGS relaxes the defect's forms to 0.015 eV/Å or for 150 steps, whichever comes first. Each hop is first relaxed halfway along, in up to 5 of the roomiest ways past the atoms in between. Only hops that may bear on a barrier, and a few more, get a band, by one of those ways. Another way gets one only if its middle lies below that band's top, so a lower way can be missed. A band starts with 5 to 9 images between its ends, and has springs of 1 eV/Å² and the improved tangent. FIRE moves it to 0.3 eV/Å or for 25 steps, and then, with its top image climbing and looser limits for the others, to 0.04 eV/Å or for 80 steps. A band that passes a resting place is split there. A top image that hasn't settled is then moved on its own, by BFGS. A hop is given up if its ends relax to other places, if over 0.12 eV/Å is left on its top image, or if an atom jumps over 2.2 Å between images. In a larger cell BFGS relaxes each form and saddle to 0.01 eV/Å or for 110 steps, with a saddle kept from moving along its unstable mode, or along its band if none is found. It counts as lost there if its fastest atom's distance to one of its 4 nearest neighbours changes by over 0.3 Å. Any band still running 120 minutes into the search is stopped, and so is any relaxation at 180 minutes.", "Fixed settings of the denser bands in PET-OMat: up to 12 hops that still have no saddle, and may decide the easiest path or the barrier that was asked for, get such bands from two starts, and keep the lower. Those have 7 to 35 images between their ends, whatever number the run has set, and springs of 5 eV/Å². FIRE moves them whole for up to 250 steps, and only then do their top images climb, by BFGS. They are given up 220 minutes into the search, and in this potential the search's other two limits on time are 180 minutes longer than usual.", "Fixed settings of DFT's correction of a hop: it takes up to 10 quasi-Newton steps, which start from the potential's force constants and move no atom over 0.2 Å. They end once the next is predicted to change the energy by under 0.02 eV, or 0.06 after the last that is allowed, and that change is added. A saddle whose first forces reach 0.15 eV/Å (rms) is also tested by a step off it, if any step is left.", "The remaining notes are on the crystal's structure and ground state.", "r²SCAN can choose the wrong magnetic order, or give one to a crystal that really has none."], "caution": "Some of these results are doubtful; see the notes after them.", "values": {"barrier_eV": 1.26, "path_crosses_the_crystal": "in the ab plane", "hops_calculated_in_DFT": [{"between": "two like interstitial sites", "length_Å": 5.76, "saddle_above_the_lowest_form_eV": 1.26}, {"between": "two like interstitial sites", "atoms_move_by_Å": [4.95, 1.97], "saddle_above_the_lowest_form_eV": 1.55}, {"between": "two like interstitial sites", "atoms_move_by_Å": [5.73, 1.97], "saddle_above_the_lowest_form_eV": 1.56}, {"between": "two like interstitial sites", "atoms_move_in_step": false, "atoms_move_by_Å": [4.95, 3.3], "saddle_above_the_lowest_form_eV": 1.59}], "neighbours_of_the_moving_ion": {"at_the_limiting_saddle": "5 S at 2.86 to 3.27 Å, 1 more S at 3.43 Å and 2 Nb at 3.72 to 3.78 Å", "nearest_other_atom_there": "Ba at 3.24 Å", "nearest_S_there_had_they_not_moved": "2.15 to 3.98 Å"}, "by_the_learned_potential_alone": {"barrier_without_size_correction_eV": 1.28, "energies_along_the_limiting_hop_without_size_correction_eV": [0.0, 0.39, 0.78, 1.02, 1.2, 1.28, 1.22, 1.01, 0.82, 0.35, 0.01], "limiting_hop_bows_by_Å": 0.3}}, "structure": {"cell": {"a": 11.84, "b": 6.819, "c": 12.382, "beta": 112.58}, "sites": [["Ba", "4i", 0.1276, 0, 0.3667], ["Ba", "4i", 0.2868, 0, 0.8772], ["Cr", "4i", 0.4266, 0, 0.2432], ["Nb", "2a", 0, 0, 0], ["Nb", "2d", 0, 0.5, 0.5], ["S", "4i", 0.222, 0, 0.1001], ["S", "4i", 0.3671, 0, 0.6106], ["S", "8j", 0.0147, 0.2516, 0.8652], ["S", "8j", 0.1226, 0.257, 0.6425]], "relaxed_in": "r²SCAN", "starting_structure": "a calculated one from the Alexandria database"}, "ground_state": {"method": "r²SCAN", "program": "dft", "energy_above_hull_meV_per_atom": 24, "magnetic_order": "antiferromagnetic"}, "notes_on_the_results": {"notes": ["As the potential relaxes it in this supercell, without DFT, the interstitial is at (0.05, 0.00, 0.48), with 7 S at 2.91 to 3.36 Å, 2 Nb at 3.66 Å and 1 Ba at 3.23 Å.", "The path that was followed crosses the crystal along b. With other hops, which only the potential followed here and puts no higher than the limiting one, a path crosses the crystal in the ab plane. The search tries no hop longer than 6.3 Å, and the 1.26 eV hop is nearly that long, so it may have missed a lower path.", "The barrier isn't corrected for the strain between the defect and its periodic copies, which is often worth 0.1 eV. The potential's correction, from a cell of 240 atoms (18.7 Å), wasn't applied, since not every form and saddle could be followed into that cell. With the larger cell's energies, the potential's own barrier would go from 1.28 to 1.16 eV. No elastic band was run there, and its forms and saddles were only relaxed again, so one of them may have turned into another.", "The supercell's net moment is 0.0 μB with the interstitial at rest, and 0.0 at the saddle. Each was started from one pattern of spins, and other states of the spins or orbitals, which weren't searched, could shift the barrier.", "On the potential's interstitial and saddle, r²SCAN found forces of 0.11 eV/Å (rms). Relaxing them in r²SCAN moved atoms by up to 0.12 Å. That took 2 steps for the interstitial and 2 steps for the saddle.", "Of 7 candidate hops, the potential has a finished band for each. With no correction for the cell's size, it has the limiting hop's top at 1.28 eV. The lowest hops that this calculation left to the potential are one of 1.38 Å along [2 0 −1], with its top at 0.17 eV; one in which 2 atoms move together, by 4.95 and 4.95 Å, at 1.73 eV.", "No barrier is given for all three directions, since the search in the learned potential found no path in all three directions among the hops of up to 6.3 Å that it screened. Longer hops, and paths by way of any but the lowest few resting places, weren't tried.", "In the supercell the potential has 1.52 eV for the saddle that limits its own easiest path, and on the same structures, with no atom moved, a second potential, MACE-MPA-0, has 1.18 eV.", "The remaining notes are on the crystal's structure and ground state.", "The crystal's relaxation began in space group R-3m with 20 atoms in the primitive cell, and didn't keep that symmetry.", "Without a U, the gap in r²SCAN of a compound with moments on an open d shell can be several times too narrow."]}, "run_times": {"this_property": ["The learned potential PET-OMat, relaxations and nudged elastic bands for an interstitial's hops, then single points of the smaller cell in MACE-MPA-0 (121 atoms, at least 7 paths, minima and saddles relaxed again with 241 atoms): 1.9 h on 16 vCPUs (AMD EPYC).", "The learned potential PET-OMat, finite-difference Hessian to precondition DFT's steps, 5 runs (121 atoms): 85 s to 2.1 min each on 4 vCPUs (AMD EPYC), summing to 9.0 min.", "r²SCAN single point, 15 runs (121 atoms, 2 k-points, spin-polarised, charged cell): 28 to 84 s each on 16 vCPUs, summing to 13 min.", "Together these used 34 vCPU-hours."]}}